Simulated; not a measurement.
{"property": "capture of carriers at a defect's level", "host": "wurtzite AlN", "formula": "AlN", "space_group": "P6_3mc", "defect": "C on a site of N next to a vacancy of Al", "symbol": "C_N–v_Al", "level": "(-1/-2)", "series": ["Capture at the levels of C_N–v_Al in wurtzite AlN", "Capture at the (-1/-2) level of C_N in wurtzite AlN, alone and with a neighbouring defect", "Capture at the (-1/-2) level of v_Al in wurtzite AlN, alone and with a neighbouring defect"], "method": "Every value is calculated by DFT, and not measured, in our plane-wave PAW DFT code. Each is under its method's name: the screened hybrid HSE06; DD-r²SCAN, which is r²SCAN with a share of 1/ε∞ = 0.236 of unscreened exact exchange; the middle-range hybrid HISS; or plain r²SCAN, whose gap is too narrow. The cell has 160 sites, on r²SCAN's lattice, with one mean-value k-point and smooth cutoffs centred on 480 eV (HSE06 and HISS) and 510 eV (DD-r²SCAN and r²SCAN). Each charge's start came from a search of many sites, shapes and spins in r²SCAN and HSE06, on an earlier build. HSE06 relaxed those starts. To find two states that a downhill path joins, one charge's structure is then given the other charge and relaxed. Each method relaxed both states at those spins, and followed each along the line through the minima, with closed shells kept unpolarised. Lower electronic states were searched for at both minima's structures, and not at the other points. The points take a looser SCF tolerance than the default, which moved a test's energy by under 0.2 meV. Where the carrier leaves its orbital on the defect, the difference of the two curves is extended as a straight line. Levels have Kumagai and Oba's correction (Phys. Rev. B 89, 195205), and count from that method's own band edges. The ions beyond the cell are added, as a second vibration that a point charge displaces, to the relaxation energies, Huang–Rhys factors, light, barriers and cross-sections. Cross-sections follow Alkauskas, Yan and Van de Walle (Phys. Rev. B 90, 075202), on each method's anharmonic curves. All take HSE06's electron–phonon coupling with the bands within 26 meV of the edge, uncorrected for the cell's charge, and a point charge's Sommerfeld factor at HSE06's harmonic mean mass. That analysis is by our own code. There is no spin–orbit coupling, dispersion term, vibrational entropy or narrowing of the gap by vibrations.", "lab_check": {"result": "This kind missed most of the marks that were set before it was compared with measurements. Only its levels passed. The figures are HSE06's, mostly for Si, Ge and GaN, and no gate oxide or silicon nitride was checked.", "levels": "Passed in HSE06 and DD-r²SCAN, and missed in the other two. 55 of 57 were found, and missed by 0.13 eV on average (10% of the gap), and by up to 0.67. DD-r²SCAN's missed by 0.13, HISS's by 0.18 and r²SCAN's by 0.28. Differences within a host missed by 0.14 eV, which is 90% of their mean size, though those over 0.2 eV had the right sign in 93% of pairs. The only three in oxides (Ga₂O₃ and ZnO) were all about 0.4 eV too shallow (34 to 71% of their depth). HSE06's gaps of GaN and AlN are 8% too narrow, and the other hybrids' 5 to 16% too wide. Oxides' gaps may be further off.", "relaxation_energies": "Missed. 20 were too large by 0.17 eV on average (53% of the measured mean), as an offset and not a factor, and the other hybrids' were larger still. In GaN about 0.07 eV of that comes from how the measured ones are defined. Changes within a host were good to 28%, and those over 0.1 eV had the right sign in 96% of pairs. Ten phonon energies were 37% too low, largely as they leave out the ions beyond the cell.", "light": "Missed. All 16 energies were too low, by 0.45 eV on average (17%; DD-r²SCAN's missed by 12% and HISS's by 11%) and by up to 1.3 in ZnO, though changes over 0.2 eV within a host all had the right sign. Ten widths in GaN were within 11% on average, but their order was unreliable.", "cross_sections": "Missed badly. 30 of 44 got a value. The 16 that release under three times their relaxation energy were off by a median factor of 10, and by up to 10⁵. The other 14 were off by a median factor of about 6,000, and by up to 10¹⁰ or more, nearly all too low, as were all 7 at attractive centres.", "barriers": "Missed. The cross-sections' own had a value for only 11, which missed by 0.02 eV on average, or as much as their size. Of the 16 classical barriers on the curves, 8 were under 0.1 eV, and the rest were 0.12 to 2.3 eV. So a high barrier or a small cross-section here doesn't show that the real capture is slow."}, "known_error": "A random sample, of 69 levels of 25 defects, was repeated in HSE06 in a cell about twice as large, at one k-point. In gaps over 2 eV the levels moved by 0.3% of the gap on average, the relaxation energies by 1.5% of their mean and the barriers by 5% of theirs. In narrower gaps those were 1.3%, 7% and 27%, the last mostly in a few cases. Cross-sections typically moved under twofold, but at worst by over 10⁵ (in Ge). By the later, fuller set of those repeats, about one in nine distances between the minima, and one in seven Huang–Rhys factors, moved by 10% or more. Searching 26 crossings in all coordinates changed their barriers by about 20% of their mean, and lowered 5 by over 0.1 eV. In a small cell, VASP's HSE06 repeated 172 sums of the two relaxation energies to 0.3% of their mean in the wider gaps, and to 0.5% in the narrower. In one more it ended in another electronic state, and was 55% higher. A barrier that rests on an extended curve is rough. Searching 61 defects again, with three times the random moves, found a lower state at 7 of their 183 stable charges (4%).", "definitions": "Q is the mass-weighted distance along the straight line from the higher charge's minimum (x = 0) to the lower's (x = 1). A charge's relaxation energy is its energy at the other's structure above its own minimum. Its phonon energy is from the cell's curvature along Q about that minimum, and its Huang–Rhys factor counts the phonons in its relaxation. A barrier on the curves is the least classical energy at which the two states meet, with the carrier at its band's edge. Tunnelling or a crossing off the line can make a real activation energy far lower, and a repulsive centre's field adds to it. Marcus's is (released − λ)²/4λ, for the mean relaxation energy λ, where the two are within twofold. A capture is inverted if it releases more than the final charge's relaxation energy. Light's energies are vertical ones, between the level and that band's edge. They're given where they lie in the gap and both charges keep the carrier on the defect, and don't show that it glows. A width is at half height, for a Gaussian. It takes one vibration along the line for all those in the cell, and so is narrower than they would give wherever soft and stiff ones both take part. A cross-section is for direct capture by many phonons alone, into one final structure, and is the coefficient over √(3kT/m), with the density-of-states mass. It leaves out capture through excited or hydrogen-like states, other vibrations, Auger capture and light, so a real one can be far larger. The carrier is taken to be in its band, though many oxides trap holes by themselves. A host's atom between the sites, with an empty site beside it, has sometimes just swung aside by about 1 Å, with its bonds whole. A small v is a vacancy.", "notes_with_values_in_HSE06_unless_they_name_another_method": ["Some of these results are doubtful; see the notes after them."], "band_gap_eV": {"HSE06": 5.59, "DD-r²SCAN": 6.65, "HISS": 6.62, "r²SCAN": 4.91}, "level_above_valence_band_eV": {"HSE06": 2.39, "DD-r²SCAN": 2.98, "HISS": 2.9, "r²SCAN": 1.91}, "distance_between_the_minima_u½Å": {"HSE06": 1.15, "DD-r²SCAN": 1.18, "HISS": 1.21, "r²SCAN": 0.9}, "longest_move_of_an_atom_Å": {"HSE06": 0.13, "DD-r²SCAN": 0.14, "HISS": 0.14, "r²SCAN": 0.1}, "part_of_each_relaxation_energy_from_ions_beyond_the_cell_eV": 0.2, "states": [{"charge": -1, "net_spin_μB": 1, "structure_in_HSE06": "One C lies on a 4-fold site of N, with 3 Al at 1.93 to 1.94 Å. A 4-fold site of Al is empty, 2.06 Å from the C.", "relaxation_energy_eV": {"HSE06": 0.6, "DD-r²SCAN": 0.73, "HISS": 0.82, "r²SCAN": 0.47}, "phonon_energy_meV": {"HSE06": 54, "DD-r²SCAN": 58, "HISS": 59, "r²SCAN": 54}, "Huang_Rhys_factor": {"HSE06": 9.2, "DD-r²SCAN": 11.0, "HISS": 12.0, "r²SCAN": 6.8}}, {"charge": -2, "net_spin_μB": 0, "structure_in_HSE06": "One C lies on a 4-fold site of N, with 3 Al at 1.93 Å. A 4-fold site of Al is empty, 2.06 Å from the C.", "relaxation_energy_eV": {"HSE06": 0.7, "DD-r²SCAN": 0.78, "HISS": 0.85, "r²SCAN": 0.54}, "phonon_energy_meV": {"HSE06": 58, "DD-r²SCAN": 61, "HISS": 63, "r²SCAN": 60}, "Huang_Rhys_factor": {"HSE06": 10.0, "DD-r²SCAN": 11.0, "HISS": 12.0, "r²SCAN": 7.3}}], "electron_capture": {"reaction": "C_N–v_Al(-1) + e⁻ → C_N–v_Al(-2)", "centre": "repulsive", "energy_released_eV": {"HSE06": 3.21, "DD-r²SCAN": 3.66, "HISS": 3.72, "r²SCAN": 2.99}, "barrier_on_the_curves_eV": {"HSE06": "over 2.5", "DD-r²SCAN": "over 2.5", "HISS": "over 2.5", "r²SCAN": "over 2.5"}, "Marcus's_barrier_eV": {"HSE06": 2.5, "DD-r²SCAN": "over 2.5", "HISS": 2.49, "r²SCAN": "over 2.5"}, "emitted_light_eV": {"HSE06": 2.51, "DD-r²SCAN": 2.89, "HISS": 2.87, "r²SCAN": 2.46}, "its_width_at_0_K_eV": {"HSE06": 0.53, "DD-r²SCAN": 0.55, "HISS": 0.58, "r²SCAN": 0.49}, "absorbed_light_that_frees_the_carrier_eV": {"HSE06": 3.81, "DD-r²SCAN": 4.39, "HISS": 4.54, "r²SCAN": 3.47}, "doubts_on_the_cross_section": "In HSE06 the capture releases over three times its relaxation energy, where one vibration gives far too little, and other routes usually take over. The coupling along the line is very weak, as it is where symmetry forbids it, so other vibrations, or a band just past the edge, may carry the capture.", "direct_multiphonon_cross_section_at_300_K_cm²": {"HSE06": "under 1e-24", "DD-r²SCAN": "under 1e-24", "HISS": "under 1e-24", "r²SCAN": "under 1e-24"}, "in_HSE06": {"coupling_eV_per_u½Å": 0.003, "coupling_taken_at": "C_N–v_Al(-2)", "Sommerfeld_factor_at_300_K": 0.0077}}, "hole_capture": {"reaction": "C_N–v_Al(-2) + h⁺ → C_N–v_Al(-1)", "centre": "attractive", "energy_released_eV": {"HSE06": 2.39, "DD-r²SCAN": 2.98, "HISS": 2.9, "r²SCAN": 1.91}, "barrier_rests_on_an_extended_curve_in": "HSE06, DD-r²SCAN, HISS and r²SCAN", "barrier_on_the_curves_eV": {"DD-r²SCAN": "1.8 to over 2.5, by where the extension begins"}, "Marcus's_barrier_eV": {"HSE06": 1.15, "DD-r²SCAN": 1.66, "HISS": 1.28, "r²SCAN": 0.98}, "emitted_light_eV": {"HSE06": 1.78, "DD-r²SCAN": 2.26, "HISS": 2.08, "r²SCAN": 1.44}, "its_width_at_0_K_eV": {"HSE06": 0.44, "HISS": 0.56, "r²SCAN": 0.42}, "absorbed_light_that_frees_the_carrier_eV": {"HSE06": 3.09, "DD-r²SCAN": 3.76, "HISS": 3.75, "r²SCAN": 2.45}, "doubts_on_the_cross_section": "In HSE06 the capture releases over three times its relaxation energy, where one vibration gives far too little, and other routes usually take over. An attractive centre often captures much faster through its hydrogen-like states.", "direct_multiphonon_cross_section_at_300_K_cm²": {"HSE06": 1.3e-22, "HISS": 1.9e-22, "r²SCAN": 1.9e-20}, "its_range_among_the_hybrids_in_decades": 0.2, "in_HSE06": {"coupling_eV_per_u½Å": 0.024, "coupling_taken_at": "C_N–v_Al(-1)", "Sommerfeld_factor_at_300_K": 32.0, "coefficient_at_300_K_cm³_per_s": 1.2e-15, "cross_section_cm²": {"150 K": 1.3e-22, "450 K": 2.7e-22}, "its_activation_energy_near_300_K_eV": 0.02}}, "agreement_between_methods": {"the_level_lies": {"in the gap's lower half": "HSE06, DD-r²SCAN, HISS and r²SCAN"}, "the_lower_barrier_on_the_curves_is": {"the hole's": "HSE06, HISS and r²SCAN"}, "the_electron's_capture_is": {"inverted": "HSE06, DD-r²SCAN, HISS and r²SCAN"}, "the_hole's_capture_is": {"inverted": "HSE06, DD-r²SCAN, HISS and r²SCAN"}, "range_of_λ_among_the_hybrids_as_percent_of_its_mean": 24}, "atoms_in_HSE06": {"orbital_that_takes_the_carrier": "By Löwdin's projections at x = 0.5 and one k-point, which can make like atoms differ, it has 61% on N3 (mostly p) and 11% on N1 (mostly p), and 2% on the half of the atoms that is furthest from the defect.", "bonds_and_near_distances_that_change_most_Å_from_-1_to_-2": ["N3–C1 3.403 → 3.304", "Al6–N3 1.869 → 1.793", "Al5–N3 1.869 → 1.793", "Al4–N3 1.891 → 1.818", "N1–N2 3.391 → 3.446", "Al4–N5 1.893 → 1.931", "N6–Al4 1.894 → 1.932", "N4–Al5 1.868 → 1.904", "N2–C1 3.278 → 3.312"], "shortest_distances_between_a_vacancy's_neighbours_Å": ["N–C 3.28 → 3.31 (3.07 in the perfect crystal)", "N–C 3.28 → 3.31 (3.07 in the perfect crystal)", "N–C 3.40 → 3.30 (3.07 in the perfect crystal)", "N–N 3.39 → 3.45 (3.11 in the perfect crystal)", "N–N 3.44 → 3.43 (3.11 in the perfect crystal)", "N–N 3.45 → 3.44 (3.11 in the perfect crystal)"], "columns": "atom | place at x = 0, in Å from the defect's middle | move to x = 1, in Å | moments at x = 0 and 1, in μB | Bader charges likewise", "nearest_atoms": ["C1 | 0.00 0.00 1.03 | 0.01 0.00 0.00 | -0.02 0.00 | -1.81 -1.81", "Al1 | -1.64 0.95 1.40 | 0.01 0.00 -0.02 | 0.00 0.00 | 2.46 2.46", "Al2 | 0.01 -1.90 1.40 | 0.00 0.00 -0.01 | 0.00 0.00 | 2.46 2.46", "Al3 | 1.64 0.95 1.43 | 0.00 0.00 -0.04 | 0.00 0.00 | 2.46 2.46", "N1 | -1.67 0.99 -1.61 | -0.04 0.01 -0.01 | 0.07 0.00 | -2.32 -2.37", "N2 | 0.02 -1.95 -1.61 | -0.02 -0.04 -0.01 | 0.03 0.00 | -2.34 -2.38", "N3 | 1.77 1.03 -1.68 | -0.06 -0.03 0.07 | 0.70 0.00 | -1.78 -2.37", "Al4 | 1.54 0.89 -3.56 | 0.00 0.00 0.13 | 0.03 0.00 | 2.48 2.48", "Al5 | 3.15 -0.05 -1.01 | -0.05 0.06 -0.03 | 0.03 0.00 | 2.48 2.48", "Al6 | 1.54 2.76 -1.01 | 0.02 -0.07 -0.03 | 0.03 0.00 | 2.48 2.48", "N4 | 3.12 -1.81 -1.62 | 0.00 0.01 0.00 | 0.00 0.00 | -2.49 -2.49", "N5 | 3.11 0.00 -4.12 | -0.01 0.00 0.01 | 0.01 0.00 | -2.48 -2.49"]}, "curves_in_HSE06": {"columns": "x | Q in u½Å | the cell's energy in eV above its own minimum, of C_N–v_Al(-1) | of C_N–v_Al(-2). Brackets mark a point that the curve leaves out, as one charge's electrons are changing their state there or before it, and a dash one that wasn't obtained.", "points": ["-2.40 | -2.76 | 2.587 | 4.913", "-1.74 | -2.00 | 1.391 | 3.341", "-1.14 | -1.30 | 0.597 | 2.111", "-0.55 | -0.64 | 0.143 | 1.167", "0.00 | 0.00 | 0.000 | 0.503", "0.25 | 0.29 | 0.028 | 0.288", "0.50 | 0.57 | 0.112 | 0.130", "0.75 | 0.86 | 0.244 | 0.033", "1.00 | 1.15 | 0.405 | 0.000", "1.52 | 1.74 | (0.677) | 0.147", "2.04 | 2.34 | – | 0.609", "2.56 | 2.94 | – | 1.407", "3.11 | 3.57 | – | 2.606"]}, "host_crystal": {"primitive_cell_Å": ["3.1071 0.0000 0.0000", "-1.5536 2.6908 0.0000", "0.0000 0.0000 4.9789"], "supercell_matrix": [[-4, 0, 0], [1, -2, 2], [2, 5, 0]], "nearest_image_Å": 12.4, "means_over_directions_in_r²SCAN": {"optical_permittivity": 4.24, "static_permittivity": 8.23, "mean_longitudinal_optical_phonon_meV": 113}, "masses_of_one_band_and_valley_in_HSE06": {"electron": {"density_of_states": 0.3, "harmonic_mean": 0.3}, "hole": {"density_of_states": 1.6, "harmonic_mean": 0.64}}}, "notes_on_the_results": {"notes_with_values_in_HSE06_unless_they_name_another_method": ["C_N–v_Al(-1) is never the lowest charge (a negative U), by at least 0.24 eV: +2 and -2 are equal at 2.63 eV from the valence band's edge.", "At the other charge's structure C_N–v_Al(-2) has a lower electronic state than the one whose values are given: by 0.10 eV in DD-r²SCAN (net spin 0 μB).", "In DD-r²SCAN the range of the hole's barrier includes an extension from a point at which two orbitals seem to mix, which tends to be too high.", "In DD-r²SCAN the carrier changes its orbital on the defect between the minima. The curves keep to one orbital, so barriers beyond that change are less sure."]}, "run_times": ["HSE06 relaxation and search for lower electronic states in our DFT code, 3 runs (159 atoms): 24 to 36 s each on one H100.", "HSE06 in our DFT code: both charges' relaxations, the points of both curves, and the searches for lower electronic states (159 atoms): 180 s on one H100.", "HSE06 relaxation of the perfect supercell, and band edges in the primitive cell, in our DFT code (160 atoms): 16 s on one H200.", "HSE06 electron–phonon couplings with the band edges in our DFT code (159 atoms): 92 s on one H100.", "DD-r²SCAN in our DFT code: both charges' relaxations, the points of both curves, and the searches for lower electronic states (159 atoms): 264 s on one H100.", "DD-r²SCAN relaxation of the perfect supercell, and band edges in the primitive cell, in our DFT code (160 atoms): 17 s on one H200.", "HISS in our DFT code: both charges' relaxations, the points of both curves, and the searches for lower electronic states (159 atoms): 351 s on one H100.", "HISS relaxation of the perfect supercell, and band edges in the primitive cell, in our DFT code (160 atoms): 34 s on one H200.", "r²SCAN in our DFT code: both charges' relaxations, the points of both curves, and the searches for lower electronic states (159 atoms): 975 s on 32 vCPUs (Intel Xeon Platinum 8488C).", "r²SCAN relaxation of the perfect supercell, and band edges in the primitive cell, in our DFT code (160 atoms): 12 s on one H200."]}